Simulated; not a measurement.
{"subject": "Segregation of H as an interstitial to the Σ5 (210)[001] symmetric tilt boundary of NiAl (CsCl type)", "series": ["Guests as interstitials at the Σ5 (210)[001] symmetric tilt boundary of NiAl (CsCl type), in which the guest changes", "H as an interstitial at the grain boundaries of NiAl (CsCl type), in which the boundary changes"], "method": "Plane-wave PAW r²SCAN, at a cutoff of 510 eV, with no spin–orbit coupling, zero-point energy or entropy. The periodic cell has 176 sites and one guest for every 0.73 nm² of the boundary, 8.6 Å from its images. Its size is fixed, and its second boundary, whose atoms are held, is 14.4 Å away. The learned potential PET-MAD proposed forms at the boundary from 66 starts. r²SCAN relaxed 6 of those forms, mostly the likeliest to be lowest. The perfect crystal, in a cell of 128 sites, was searched likewise. Throughout, the perfect crystal included, the guest is an added atom. It may prefer another sort of site, which isn't compared here. A guest beside a vacancy wasn't tried, and a large one may lie lower there. Relaxations ran to 0.015 eV/Å, looser than the program's default, on 5 k-points with a Gaussian smearing of 0.25 eV. Each energy is a single point on 27 k-points, at a smearing of 0.15 eV, with a search for lower electronic states, extrapolated to no smearing. In those the program solves a few k-points and interpolates to the rest, which isn't its default, and the search's trials take a coarser mesh. The other cells' meshes are about as dense. The other methods are such single points on r²SCAN's lowest structures, scaled to their own volume of NiAl: PBEsol (480 eV, lengths × 0.9993) and RPBE (480 eV, lengths × 1.0186). Neighbours are an element's atoms up to 1.25 times as far as its nearest. A segregation energy is a form's energy less that of the guest's lowest form in the perfect crystal, so a negative one means that the boundary binds it. Whether the guest would dissolve or precipitate isn't tested.", "known_errors": "In our tests on 6 cases in conducting compounds, twice the area moved the lowest segregation energy by 0.03 eV on average (3% of the mean size, and at most 0.05 eV), and the change in the work of separation by 0.02 eV on average (2% of the mean size, and at most 0.03 eV). Harder searches on other potentials found a form over 0.05 eV lower, in the bulk or at the boundary, in 1 of 20 random cases, and on the faces in 1 of 20. The wider cells were of NiAl, RuAl and TiN, the searches were in those, ZrN and TaN, and neither had a silicide or an antisite. An added guest in a conducting compound has many forms. ", "lab_check": "Too few measurements could be compared to pass or fail our segregation energies in conducting compounds. Against the only one, a loosely measured free energy in NiAl, r²SCAN bound the guest too strongly, by 438% of the measured size.", "clean_boundary": {"method": "r²SCAN", "crystal": "CsCl type", "sigma": 5, "disorientation_deg": 36.87, "energy_J_m2": 1.189, "excess_volume_A": 0.34, "work_of_separation_J_m2": 3.28, "roomiest_hole_radius_A": 1.98, "roomiest_hole_radius_in_the_bulk_A": 1.6, "repeat_in_coincidence_cells": 1, "found_by": "A search of 932 trials on interatomic potentials, ranked by the learned PET-MAD, varied the grains' slide, the boundary's number of atoms and its repeat, at the crystal's composition. r²SCAN relaxed the lowest candidates, and this is the lowest of those that ended soundly, or the simplest that ties with it."}, "in_the_perfect_crystal": [{"form": "interstitial", "r²SCAN": {"nearest_site_of_the_clean_cell_A": 1.43, "guest_to_neighbours_A": {"Ni": [1.57, 1.57], "Al": [2.06, 2.06, 2.06, 2.06]}, "guest_Voronoi_volume_A3": 6.7, "largest_move_of_the_host_A": 0.14, "guest_Bader_charge_e": -0.65}}], "at_the_boundary": [{"form": "interstitial, on the plane", "such_places_per_nm2": 5.45, "r²SCAN": {"nearest_site_of_the_clean_cell_A": 1.58, "guest_to_neighbours_A": {"Ni": [1.61, 1.66, 1.66], "Al": [2.21, 2.32, 2.32]}, "guest_Voronoi_volume_A3": 7.5, "largest_move_of_the_host_A": 0.06, "guest_Bader_charge_e": -0.32, "segregation_energy_eV": -0.69}}, {"form": "interstitial, 0.8 Å from the plane", "such_places_per_nm2": 5.45, "r²SCAN": {"nearest_site_of_the_clean_cell_A": 1.5, "guest_to_neighbours_A": {"Ni": [1.55, 1.61], "Al": [1.86, 2.12, 2.12]}, "guest_Voronoi_volume_A3": 8.2, "largest_move_of_the_host_A": 0.11, "guest_Bader_charge_e": -0.57, "segregation_energy_eV": -0.47}}, {"form": "interstitial, 0.8 Å from the plane", "such_places_per_nm2": 5.45, "r²SCAN": {"nearest_site_of_the_clean_cell_A": 1.62, "guest_to_neighbours_A": {"Ni": [1.62, 1.62], "Al": [1.99, 2.23, 2.23, 2.29]}, "guest_Voronoi_volume_A3": 8.0, "largest_move_of_the_host_A": 0.1, "guest_Bader_charge_e": -0.49, "segregation_energy_eV": -0.38}}, {"form": "interstitial, 1.1 Å from the plane", "such_places_per_nm2": 5.45, "r²SCAN": {"nearest_site_of_the_clean_cell_A": 1.51, "guest_to_neighbours_A": {"Ni": [1.58, 1.62, 1.62], "Al": [1.96, 2.08, 2.39]}, "guest_Voronoi_volume_A3": 6.3, "largest_move_of_the_host_A": 0.11, "guest_Bader_charge_e": -0.57, "segregation_energy_eV": -0.32}}, {"form": "interstitial, 1.2 Å from the plane", "such_places_per_nm2": 5.45, "r²SCAN": {"nearest_site_of_the_clean_cell_A": 1.58, "guest_to_neighbours_A": {"Ni": [1.56], "Al": [2.09, 2.09, 2.12, 2.12, 2.17]}, "guest_Voronoi_volume_A3": 8.5, "largest_move_of_the_host_A": 0.09, "guest_Bader_charge_e": -0.77, "segregation_energy_eV": -0.31}}, {"form": "interstitial, 0.2 Å from the plane", "such_places_per_nm2": 5.45, "r²SCAN": {"nearest_site_of_the_clean_cell_A": 1.54, "guest_to_neighbours_A": {"Ni": [1.54], "Al": [1.75, 1.94, 1.95]}, "guest_Voronoi_volume_A3": 8.9, "largest_move_of_the_host_A": 0.21, "guest_Bader_charge_e": -0.86, "segregation_energy_eV": -0.15}}], "lowest_form": {"segregation_energy_eV": {"r²SCAN": -0.69, "PBEsol": -0.66, "RPBE": -0.62}, "agreement": "The methods agree on the sign. In r²SCAN, PBEsol and RPBE the boundary binds the guest. They span 0.07 eV, or 10% of the largest."}, "cohesion": {"method": "The cell is parted at the weakest cut that was found for the clean boundary (others may be as weak) by 13 Å of vacuum, with a dipole correction, and relaxed. The change in the work of separation is the guest's energy on the faces less that in its lowest form at the boundary (Rice and Wang's measure), so a positive one strengthens it and a negative one embrittles it. This is ideal brittle parting, with no plasticity, and it matters only as far as the guest gathers there. r²SCAN relaxed 3 of the potential's forms on the faces.", "lab_check": "Too few measurements could be compared to pass or fail our changes to cohesion in conducting compounds. r²SCAN had the right sign for 0 of 2 guests that mechanical tests find to strengthen NiAl's boundaries, or for 2 of 2 with the guest left where the cut finds it. No other compound was checked.", "doubts": ["Some of these results are doubtful; see the notes after them."], "with_the_guest_in_its_lowest_form_on_or_just_under_either_face": {"form": "added, 1.0 Å beyond the outermost plane of a face that ends in Al and Ni", "r²SCAN": {"guest_to_neighbours_A": {"Ni": [1.65, 1.65], "Al": [2.15]}, "largest_move_of_the_host_A": 0.15, "guest_Bader_charge_e": -0.39, "change_in_work_function_eV": 0.11, "segregation_energy_eV": -1.46}, "change_in_work_of_separation_eV_per_guest": {"r²SCAN": -0.76, "PBEsol": -0.67, "RPBE": -0.69}, "at_this_coverage": {"r²SCAN": {"J_m2": -0.17, "percent_of_the_clean_work": -5.1}}, "agreement": "The methods agree on the sign. In r²SCAN, PBEsol and RPBE it lowers the work of separation of the boundary. They span 0.09 eV, or 12% of the largest."}, "with_the_guest_left_where_that_cut_finds_it": "the same form", "notes_on_the_results": {"doubts": ["In r²SCAN, on the faces, the cell without the guest is magnetic, which may be an artefact."]}}, "structure": {"about": "The lowest form at the boundary, relaxed in r²SCAN, in Å, from the guest outwards. The boundary is normal to z.", "cell": [[5.728, 6.404, 0.0], [-5.728, 6.404, 0.0], [0.0, 0.0, 28.848]], "atoms": "H 0.00 0.00 0.00; Ni 0.00 -0.16 1.60; Ni -1.45 -0.71 -0.39; Ni 1.45 -0.71 -0.39; Al 0.00 0.03 -2.21; Al -1.47 1.64 0.73; Al 1.47 1.64 0.73; Al 0.00 -2.66 -0.81; Ni 1.45 1.95 -1.66; Ni -1.45 1.95 -1.66; Al -1.44 -2.11 1.86; Al 1.44 -2.12 1.86; Ni -2.88 -0.17 1.58; Ni 2.88 -0.17 1.58; Ni 0.00 2.39 2.60; Al 2.87 0.02 -2.17; Al -2.87 0.02 -2.17; Ni -1.43 -1.91 -2.78; Ni 1.43 -1.91 -2.78; Al -1.45 0.48 3.37; Al 1.45 0.48 3.37; Al 0.00 3.75 -0.79; Al 2.86 -2.64 -0.80; Al -2.86 -2.64 -0.80; Ni 0.00 -1.49 3.88; Al 0.00 2.60 -3.49; Ni -4.30 -0.73 -0.38; Ni 4.30 -0.73 -0.38; Ni 1.44 0.68 -4.11; Ni -1.44 0.68 -4.11; Ni 2.88 2.40 2.62; Ni -2.88 2.40 2.61; Ni 0.00 -4.00 2.60; Al -1.43 4.29 1.86; Al 1.43 4.29 1.86; Al 0.00 -1.24 -4.73; Ni 1.43 -4.46 -1.66; Ni -1.43 -4.46 -1.66; Al -1.42 -4.79 0.71; Al 1.42 -4.79 0.71; Ni -2.87 -1.51 3.89; Ni 2.87 -1.51 3.89; Al 0.00 -3.80 -3.50; Al -2.87 2.60 -3.50; Al 2.87 2.60 -3.50; Ni 0.00 1.12 5.24; Ni -1.43 4.48 -2.78; Ni 1.43 4.48 -2.79; Al -4.30 0.47 3.36; Al 4.30 0.47 3.36; Al -1.43 3.02 4.55; Al 1.43 3.02 4.55; Al -2.86 -1.24 -4.73; Al 2.87 -1.24 -4.73; Al -1.43 -3.38 4.55; Al 1.43 -3.38 4.55; Ni -4.30 0.67 -4.10; Ni 4.30 0.67 -4.10; Al -1.43 -0.82 5.84; Al 1.44 -0.82 5.84; Ni -2.87 1.13 5.24; Ni 2.87 1.13 5.24; Al 0.00 1.32 -6.04; Ni 0.00 4.89 3.89; Ni -1.43 -3.15 -5.38; Ni 1.43 -3.15 -5.38; Ni 0.00 6.23 1.57; Ni -1.43 3.25 -5.37; Ni 1.43 3.25 -5.38; Al 0.00 -6.38 -2.16; Al -2.87 1.32 -6.04; Al 2.87 1.32 -6.04; Ni -1.43 -0.60 -6.66; Ni 1.44 -0.60 -6.66; Al 0.00 5.16 -4.73; Ni 0.00 -2.72 6.45; Al -4.30 -0.82 5.84; Al 4.30 -0.82 5.84; Ni 0.00 3.68 6.46; Ni 0.00 -5.28 5.24; Al -1.43 1.75 7.14; Al 1.43 1.75 7.14; Ni -2.86 -2.72 6.45; Ni 2.87 -2.72 6.45; Al 0.00 -2.53 -7.30; Ni 0.00 -0.19 7.77; Al 0.00 -5.08 -6.04; Ni -4.30 -0.60 -6.66; Ni 4.30 -0.60 -6.66; Al -2.86 -2.53 -7.29; Al 2.87 -2.53 -7.29; Al 0.00 3.87 -7.29; Ni -2.86 -0.19 7.78; Ni 2.87 -0.19 7.78; Ni -1.43 1.94 -7.98; Ni 1.44 1.94 -7.98; Al 0.00 0.03 -8.59; Al -1.43 -4.65 7.14; Al 1.43 -4.65 7.14; Al -1.43 -2.11 8.40; Al 1.43 -2.11 8.40; Al -2.86 0.03 -8.59; Al 2.87 0.03 -8.59; Ni -1.43 -4.46 -7.98; Ni 1.43 -4.46 -7.98; Ni 0.00 2.36 9.06; Ni -1.43 -1.90 -9.20; Ni 1.44 -1.90 -9.20; Al -1.43 4.29 8.40; Al 1.43 4.29 8.40; Ni -2.86 2.36 9.06; Ni 2.87 2.36 9.06; Al -1.43 0.45 9.70; Al 1.43 0.45 9.70; Ni 0.00 -4.05 9.06; Ni 0.00 6.21 7.78; Al 0.00 2.60 -9.89; Ni -1.43 4.50 -9.20; Ni 1.43 4.50 -9.20; Ni 0.00 -1.46 10.34; Al 0.00 -3.80 -9.89; Al -2.86 2.60 -9.89; Al 2.87 2.60 -9.89; Al -4.29 0.45 9.70; Al 4.30 0.45 9.70; Ni -1.43 0.73 -10.54; Ni 1.44 0.73 -10.54; Al 0.00 -6.37 -8.59; Ni -2.86 -1.46 10.34; Ni 2.87 -1.46 10.34; Al 0.00 -1.25 -11.07; Ni -4.29 0.73 -10.54; Ni 4.30 0.73 -10.54; Al -1.43 3.01 10.94; Al 1.43 3.01 10.94; Ni 0.00 4.94 10.34; Al -2.86 -1.25 -11.07; Al 2.87 -1.25 -11.07; Al -1.43 -3.39 10.94; Al 1.44 -3.39 10.94; Ni 0.00 1.12 11.65; Ni -2.86 1.12 11.65; Ni 2.87 1.12 11.65; Al 0.00 5.15 -11.07; Ni -1.43 -3.17 -11.82; Ni 1.44 -3.17 -11.82; Ni -1.43 3.23 -11.82; Ni 1.44 3.23 -11.82; Al -1.43 -0.82 12.27; Al 1.44 -0.82 12.27; Al 0.00 1.34 -12.57; Ni 0.00 -5.28 11.65; Ni -1.43 -0.61 -12.86; Ni 1.44 -0.61 -12.86; Al -2.86 1.34 -12.57; Al 2.87 1.34 -12.57; Al -4.29 -0.82 12.27; Al 4.30 -0.82 12.27; Ni 0.00 -2.74 12.77; Ni 0.00 3.66 12.77; Ni -2.86 -2.74 12.77; Ni 2.87 -2.74 12.77; Al 0.00 -5.07 -12.57; Ni -4.29 -0.61 -12.86; Ni 4.30 -0.61 -12.86; Al -1.43 1.84 13.64; Al 1.44 1.84 13.64; Al 0.00 -2.39 -13.71; Ni 0.00 -0.07 14.04; Al -2.86 -2.39 -13.71; Al 2.87 -2.39 -13.71; Al 0.00 4.01 -13.71; Ni -2.86 -0.07 14.04; Ni 2.87 -0.07 14.04; Al -1.43 -4.56 13.64; Al 1.44 -4.56 13.64; Ni 0.00 6.34 14.04"}, "run_times": ["relaxations with the learned potential PET-MAD, which propose the guest's sites, 3 runs (128 to 176 atoms): 160 to 384 s each on 16 vCPUs (AMD EPYC).", "r²SCAN relaxation, 10 runs (128 to 177 atoms): 128 to 496 s each on 8 vCPUs (AMD EPYC).", "r²SCAN single point, with a search for lower electronic states, in the DFT code, 3 runs (128 to 177 atoms): 36 to 147 s each on one H200.", "r²SCAN single point, with a search for lower electronic states, in the DFT code (129 atoms): 39 s on one H100.", "PBEsol stresses of the perfect crystal, for its lattice, in the DFT code (2 atoms): 5 s on 16 vCPUs (AMD EPYC).", "PBEsol single point, with a search for lower electronic states, in the DFT code, 6 runs (128 to 177 atoms): 19 to 39 s each on one H200.", "RPBE stresses of the perfect crystal, for its lattice, in the DFT code (2 atoms): 7 s on 16 vCPUs (AMD EPYC).", "RPBE single point, with a search for lower electronic states, in the DFT code, 2 runs (128 to 129 atoms): 23 to 24 s each on one H100.", "r²SCAN single point, with a search for lower electronic states, in the DFT code, 7 runs (176 to 177 atoms): 597 to 1,977 s each on 16 vCPUs (AMD EPYC, Intel Xeon).", "RPBE single point, with a search for lower electronic states, in the DFT code, 4 runs (176 to 177 atoms): 25 to 43 s each on one H200.", "r²SCAN relaxation (176 atoms): 280 s on 16 vCPUs (AMD EPYC).", "r²SCAN relaxation, 4 runs (176 to 177 atoms): 12 to 20 s each on one H200."]}